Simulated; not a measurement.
{"formula": "Ca2ScZrSb4", "space_group": "P2/m", "property": "electric field gradients and quadrupole couplings", "method": {"name": "r²SCAN+rVV10", "program": "dft", "known_error": "In our tests on 74 crystals, 83 quadrupole couplings of various elements lay typically 10% from the measured ones, and within 25% four times in five, though small ones can be far off."}, "notes": ["The gradients are for atoms at rest. Vzz is the tensor's principal value of largest size. A coupling is the size of eQVzz/h, for the isotope's tabulated quadrupole moment Q (Stone, IAEA, INDC(NDS)-0833, 2021). A site's number counts its element's sites in the structure's order.", "Spin–orbit coupling is left out, which can move the gradients at and beside Sb. In our tests it moved some heavy elements' by next to nothing, and Bi's in Bi₂Se₃ by over half."], "caution": "Some of these results are doubtful; see the notes after them.", "values": {"sites": {"Ca1": {"Vzz_1e21_V_per_m2": 0.19, "asymmetry": 0.98, "isotope": "43Ca", "quadrupole_coupling_size_MHz": 0.185, "highest_NQR_line_MHz": 0.036}, "Ca2": {"Vzz_1e21_V_per_m2": 0.2, "asymmetry": 0.68, "isotope": "43Ca", "quadrupole_coupling_size_MHz": 0.199, "highest_NQR_line_MHz": 0.041}, "Sc": {"Vzz_1e21_V_per_m2": -0.65, "asymmetry": 0.65, "isotope": "45Sc", "quadrupole_coupling_size_MHz": 3.48, "highest_NQR_line_MHz": 0.712}, "Zr": {"Vzz_1e21_V_per_m2": 1.51, "asymmetry": 0.95, "isotope": "91Zr", "quadrupole_coupling_size_MHz": 6.42, "highest_NQR_line_MHz": 1.71}, "Sb1": {"Vzz_1e21_V_per_m2": -2.87, "asymmetry": 0.17, "Vzz_axis": "at 61° to its shortest bond (to Zr)", "isotope": "121Sb", "quadrupole_coupling_size_MHz": 37.7, "highest_NQR_line_MHz": 11.2}, "Sb2": {"Vzz_1e21_V_per_m2": -3.43, "asymmetry": 0.49, "Vzz_axis": "at 61° to its shortest bond (to Zr)", "isotope": "121Sb", "quadrupole_coupling_size_MHz": 45.1, "highest_NQR_line_MHz": 13.0}}}, "structure": {"cell": {"a": 7.326, "b": 4.226, "c": 7.668, "beta": 108.51}, "sites": [["Ca", "1a", 0, 0, 0], ["Ca", "1e", 0.5, 0.5, 0], ["Sc", "1f", 0, 0.5, 0.5], ["Zr", "1g", 0.5, 0, 0.5], ["Sb", "2m", 0.2429, 0, 0.7254], ["Sb", "2n", 0.2588, 0.5, 0.2743]], "relaxed_in": "r²SCAN+rVV10", "starting_structure": "a calculated one from the Alexandria database"}, "ground_state": {"method": "r²SCAN+rVV10", "program": "dft", "energy_above_hull_meV_per_atom": 25, "magnetic_order": "none"}, "notes_on_the_results": {"notes": ["By Löwdin's projections, Sb1's p orbital along the axis of Vzz holds 1.36 electrons, and the two across it 1.33 each on average; Sb2's p orbital along the axis of Vzz holds 1.35 electrons, and the two across it 1.31 each on average. These counts move charge from anions to cations, so they compare only between sites with like neighbours, and to about 0.03 electron. In our tests an imbalance of under 0.2 electron followed the gradient poorly.", "At Ca1, Ca2, Sc and Zr, a coarser mesh of k-points may change the gradient by up to a quarter, or by 0.04 × 10²¹ V/m² where it is small.", "Where the asymmetry is near 1, Vzz's sign and axis say little."]}, "run_times": {"this_property": ["r²SCAN+rVV10 single point with electric field gradients, 2 runs (8 atoms): 23 s (864 k-points) and 36 s (1,760 k-points) on 16 vCPUs (AMD EPYC).", "r²SCAN+rVV10 single point (8 atoms, 384 k-points): 17 s on 16 vCPUs (AMD EPYC).", "Together these used 20 vCPU-minutes."]}}